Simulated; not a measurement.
{"formula": "CsPdS", "space_group": "C2/m", "property": "orbital make-up of the electronic states", "method": {"name": "r²SCAN+rVV10, with Löwdin's projections of the states", "program": "our DFT code", "known_error": "In our tests on 61 crystals, our DFT code and VASP agreed within 0.05 eV on a centre and 1 point on a share nine times in ten, but another choice of orbitals often changes a share by 10 to 60% of itself, and typically moves a centre by 0.1 eV, or by 0.3 for an early metal's d and 0.7 for a metal's p."}, "notes": ["Our DFT code projects the states on free atoms' orbitals, made orthogonal by Löwdin's method, and our own script averages over energy, so counts and shares are approximate.", "A shell's centre is the mean energy of the middle 80% of its filled states, over all its element's atoms, and its marks are the means around their 10% and 90% points. Its count includes its share of the bonds, so a formally empty shell has one too.", "Energies are from the Fermi level, and states are counted down to −12 eV, or −17 for Cs 5p and S 3p. A shell may have gaps between its marks, so its centre is a mean and needn't be a level. Weight in a distant band can pull a mark far out, and the centre too.", "Densities of states are of both spins, and are converged to about 5%, except beside narrow peaks and in dips. Those at the Fermi level are averaged over about 0.1 eV, so beside a steep edge they take in its tail.", "The empty d shell of Cs isn't projected on, though those of Ca, Sr and Ba are. So the other atoms' figures take in part of that weight, and can read up to about a fifth higher than they would beside one of those three.", "The rest of the states lies in shells that aren't named, such as most elements' outer s, or in no orbital, as between the atoms. Most metals' empty p shells aren't projected on, so their neighbours' counts and shares take in part of that weight.", "These states are calculated without spin–orbit coupling, which would split Cs 5p."], "structure": {"cell": {"a": 12.954, "b": 4.254, "c": 6.56, "beta": 106.45}, "sites": [["Cs", "4i", 0.0972, 0, 0.3068], ["Pd", "4i", 0.2035, 0, 0.8874], ["S", "4i", 0.361, 0, 0.2153]], "relaxed_in": "r²SCAN+rVV10", "starting_structure": "a calculated one from the Alexandria database"}, "values": {"filled_shells": {"Cs 5p": {"electrons_per_atom": 6.0, "centre_eV": -9.35, "lower_mark_eV": -9.7, "upper_mark_eV": -9.0}, "Pd 4d": {"electrons_per_atom": 9.2, "centre_eV": -2.76, "lower_mark_eV": -5.1, "upper_mark_eV": -1.1}, "S 3p": {"electrons_per_atom": 4.8, "centre_eV": -3.39, "lower_mark_eV": -5.7, "upper_mark_eV": -0.7}}, "states_at_the_fermi_level_per_eV_per_atom": 0.22, "mean_states_per_eV_per_atom_in_ranges_from_the_fermi_level": {"−1.5 to 0 eV": 0.58, "−0.3 to 0 eV": 0.22, "0 to 0.3 eV": 0.23, "0 to 1.5 eV": 0.19}, "shares_at_the_fermi_level_percent": {"S 3p": 45, "Pd 4d": 42, "the rest": 13}, "states_at_the_fermi_level_per_eV_per_atom_of_its_element": {"Pd 4d": 0.27, "S 3p": 0.29}}, "ground_state": {"method": "r²SCAN+rVV10", "program": "our DFT code", "energy_above_hull_meV_per_atom": 58, "magnetic_order": "none"}, "notes_on_the_results": {"notes": ["Within 1.5 eV of the Fermi level the density of states, per eV and atom and averaged over about 0.1 eV, is highest (1.31) at −0.85 eV. It stays above half of that from −1.03 to −0.48 eV. Within 1.5 eV of the Fermi level it is lowest (0.088) at +1.30 eV.", "The remaining notes are on the crystal's structure and ground state.", "The crystal's relaxation began in space group P-1 with 6 atoms in the primitive cell, and ended within 0.03 Å of the higher symmetry of space group C2/m."]}, "run_times": {"this_property": ["Our DFT code, r²SCAN+rVV10 single point with density of states (6 atoms, 324 k-points, 1,936-point k-mesh for the density of states): 71 s on 16 vCPUs (Intel Xeon)."]}}